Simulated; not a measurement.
{"material": "amorphous Y₂O₃ on monolayer MoS₂", "family": "amorphous insulators on monolayer channels", "design": {"channel": "MoS2", "host": "Y", "guest": null, "share": 0.3, "nitrogen": 0}, "what": "one periodic stack of partly crystallised Y₂O₃ and monolayer MoS₂, with two interfaces", "formula": "Mo12Y44H8O70S24", "method": "A stack is periodic, with one perfect trigonal prismatic sheet of 12 formula units between the two faces of a film of the insulator. The film was melted and quenched alone by the learned potential PET-MAD, with every mass set to 25 u, and four hydrogens on each face, which extra anions balance (two H₂O in an oxide). Restraints kept it within 21 Å, the anions apart, and each hydrogen on an anion near its face. That potential, with D3's dispersion, laid the sheet on the film and set the stack's height. Then r²SCAN+rVV10 relaxed its atoms for up to about eight steps at Γ, and r²SCAN at one other k-point lined up the sheet and the film's middle by the potentials at their atoms. The insulator's edges are medians over 6 cells of the glass alone, which PET-MAD quenched and r²SCAN relaxed. They are from PBE0 with 1/ε∞ of exact exchange, in one snapshot of PET-MAD's zero-point and 300 K vibrations. The sheet is cut from the 2H crystal, as r²SCAN+rVV10 relaxes that. Its edges are the free sheet's in HSE06, each moved as spin–orbit coupling moves r²SCAN's. The code is our DFT code, but for the crystal, the spin–orbit shifts and the glass's ε∞, which are VASP's.", "check_against_measurements": {"summary": "This method failed its check, against 20 barriers for holes by photoemission on MoS₂ and WS₂ of one or more layers. A change of insulator was 1.31 eV off (root mean square), where 0.5 was allowed and predicting no change gives 1.28. The values were 1.0 eV off, and the worst, one each of TiO₂ and ZnO, 2.5 eV. Three changes of channel on silica were 0.95 eV off, against 0.57. Six conduction edges by internal photoemission were from 0.4 eV too low to 1.4 eV too high. These figures are from before hydrogen was tethered to the anions in the melt. The channel's gap, which the barrier for electrons subtracts, is unchecked, as are the density, the permittivity and the bonds.", "properties": {}}, "caveats": ["The barriers rest on the dipoles of the film's faces, which the potential and the assumed amount of hydrogen set, and the standard errors leave that out. The potential feels no long-range field, and nothing keeps a film unpolarised. So a stack's barriers are for the film's middle, between faces whose own can differ by 2 eV. An insulator that is grown on a sheet may meet it quite differently, and its screening of the sheet's gap isn't included.", "A stack has a gap if r²SCAN gives it over 0.3 eV at its one k-point. The others are averaged in, and the mean is unsound if they are the majority.", "By our own rule, a cell is partly crystallised if its cations' strongest Bragg peak is over half a perfect crystal's. Glassy ones have 0.15 to 0.4 of it, and some lie between.", "The hybrid's gaps of these glasses can miss those of real films by about 2 eV either way. Silica's is 9.9 eV against a measured 8.9 (Afanas'ev and Stesmans, 2000).", "The quick quench leaves defects in some films, such as molecules of water, or silicon with under four anions."], "caution": "Some of these results are doubtful; see the notes after them.", "this_stack": {"electron_barrier_ev": 3.483, "hole_barrier_ev": -0.107, "r2scan_gap_at_one_k_point_ev": 0.928}, "mean_of_all_stacks": {"electron_barrier_ev": 3.442, "hole_barrier_ev": -0.067, "percent_with_a_gap": 93.75}, "partly_crystallised": true, "strongest_bragg_peak_of_the_cations": 0.698, "closest_pair_across_without_hydrogen": {"atoms": "S–O", "angstrom": 2.75}, "hydrogens_on_no_anion": 0, "oxygens_with_two_or_more_hydrogens": 0, "quench_ps": 14.1, "structure_from_learned_potential": {"lattice_angstrom": [[11.0, 0.0, 0.0], [-5.5, 9.526, 0.0], [0.0, 0.0, 25.176]], "sites_fractional": [["Mo", 0.1783, 0.6612, 0.0614], ["S", 0.845, 0.3267, 0.0012], ["S", 0.8458, 0.3307, 0.1244], ["Mo", 0.3452, 0.9967, 0.0626], ["S", 0.0106, 0.662, 0.9996], ["S", 0.0125, 0.6622, 0.1233], ["Mo", 0.1816, 0.1624, 0.0648], ["S", 0.8444, 0.8306, 0.0008], ["S", 0.8463, 0.829, 0.1247], ["Mo", 0.3458, 0.4947, 0.0633], ["S", 0.0162, 0.1633, 0.0032], ["S", 0.0124, 0.164, 0.1245], ["Mo", 0.5129, 0.8281, 0.0627], ["S", 0.1803, 0.4943, 0.0005], ["S", 0.1776, 0.4963, 0.1239], ["Mo", 0.5121, 0.3299, 0.0639], ["S", 0.1789, 0.9973, 0.0015], ["S", 0.178, 0.9929, 0.1252], ["Mo", 0.6801, 0.663, 0.0625], ["S", 0.3456, 0.3278, 0.0024], ["S", 0.3471, 0.331, 0.1265], ["Mo", 0.8453, 0.9954, 0.0635], ["S", 0.5115, 0.6604, 0.0009], ["S", 0.5159, 0.6622, 0.1238], ["Mo", 0.6783, 0.1622, 0.0635], ["S", 0.3471, 0.8298, 0.0003], ["S", 0.3445, 0.8288, 0.1228], ["Mo", 0.8446, 0.4954, 0.0621], ["S", 0.5123, 0.1647, 0.002], ["S", 0.512, 0.1628, 0.1249], ["Mo", 0.0118, 0.8293, 0.0622], ["S", 0.6769, 0.4959, 0.0011], ["S", 0.6807, 0.4978, 0.1245], ["Mo", 0.013, 0.3303, 0.0628], ["S", 0.6794, 0.9956, 0.0019], ["S", 0.6779, 0.9953, 0.1254], ["O", 0.8403, 0.2566, 0.7883], ["O", 0.7145, 0.3744, 0.8868], ["O", 0.0363, 0.4589, 0.7134], ["Y", 0.4856, 0.8714, 0.2436], ["Y", 0.6669, 0.2519, 0.6095], ["O", 0.7179, 0.0972, 0.5669], ["O", 0.8932, 0.0961, 0.8918], ["Y", 0.9303, 0.678, 0.407], ["O", 0.5761, 0.9018, 0.6707], ["Y", 0.0091, 0.9674, 0.6605], ["O", 0.1889, 0.51, 0.4917], ["Y", 0.2506, 0.9414, 0.3175], ["O", 0.8574, 0.4714, 0.6073], ["O", 0.0185, 0.1667, 0.4624], ["O", 0.1973, 0.6782, 0.5766], ["O", 0.2982, 0.6577, 0.8003], ["Y", 0.3443, 0.204, 0.5819], ["Y", 0.649, 0.148, 0.486], ["Y", 0.6963, 0.8898, 0.6052], ["Y", 0.2524, 0.3494, 0.4616], ["O", 0.6735, 0.21, 0.6958], ["O", 0.5856, 0.2838, 0.5282], ["Y", 0.9243, 0.2744, 0.409], ["O", 0.0076, 0.7831, 0.6158], ["Y", 0.4408, 0.0451, 0.7113], ["O", 0.5521, 0.7923, 0.8736], ["O", 0.529, 0.9507, 0.767], ["O", 0.3635, 0.229, 0.4412], ["O", 0.0627, 0.3896, 0.5959], ["O", 0.6087, 0.7349, 0.2761], ["Y", 0.1024, 0.3209, 0.6706], ["O", 0.2233, 0.2949, 0.5473], ["Y", 0.2379, 0.611, 0.3595], ["Y", 0.1517, 0.2533, 0.3185], ["O", 0.9305, 0.1074, 0.3536], ["Y", 0.82, 0.9438, 0.291], ["O", 0.1503, 0.7766, 0.3804], ["O", 0.0348, 0.8921, 0.4491], ["O", 0.4094, 0.0437, 0.3756], ["O", 0.2814, 0.9484, 0.8021], ["Y", 0.972, 0.1927, 0.5451], ["O", 0.7366, 0.685, 0.5594], ["O", 0.7161, 0.7395, 0.449], ["Y", 0.3064, 0.5356, 0.568], ["O", 0.8795, 0.3036, 0.4917], ["O", 0.3401, 0.4384, 0.8957], ["O", 0.4897, 0.7702, 0.5617], ["Y", 0.5598, 0.9732, 0.3723], ["O", 0.7033, 0.6434, 0.8406], ["Y", 0.4468, 0.5341, 0.2505], ["O", 0.3636, 0.9861, 0.2374], ["O", 0.6674, 0.4918, 0.7167], ["Y", 0.8539, 0.5998, 0.876], ["Y", 0.0081, 0.5087, 0.5289], ["Y", 0.0919, 0.4531, 0.8001], ["O", 0.7809, 0.912, 0.7835], ["Y", 0.8864, 0.9589, 0.4234], ["O", 0.4367, 0.0768, 0.6223], ["O", 0.9086, 0.6178, 0.4904], ["O", 0.5139, 0.6063, 0.751], ["Y", 0.7647, 0.6013, 0.6339], ["Y", 0.753, 0.7127, 0.7507], ["O", 0.5679, 0.0718, 0.8883], ["Y", 0.4256, 0.8813, 0.839], ["Y", 0.7807, 0.8823, 0.8666], ["O", 0.2505, 0.4771, 0.2892], ["O", 0.4589, 0.7111, 0.3931], ["Y", 0.5366, 0.7624, 0.4761], ["O", 0.3619, 0.8124, 0.3119], ["O", 0.9154, 0.1091, 0.672], ["O", 0.2553, 0.7943, 0.6973], ["Y", 0.7487, 0.0574, 0.7328], ["Y", 0.6512, 0.518, 0.4973], ["O", 0.0247, 0.3908, 0.8803], ["Y", 0.0698, 0.6252, 0.6492], ["O", 0.6621, 0.0053, 0.2949], ["O", 0.0499, 0.9284, 0.743], ["Y", 0.4649, 0.5876, 0.8398], ["Y", 0.4459, 0.4007, 0.6987], ["O", 0.9646, 0.8315, 0.8771], ["O", 0.2639, 0.1456, 0.3282], ["O", 0.1942, 0.1021, 0.8767], ["Y", 0.2102, 0.1105, 0.7869], ["O", 0.9705, 0.49, 0.3699], ["O", 0.2302, 0.986, 0.5376], ["Y", 0.2696, 0.9954, 0.4505], ["Y", 0.1082, 0.7695, 0.7637], ["O", 0.1584, 0.384, 0.3874], ["O", 0.6763, 0.4952, 0.4062], ["Y", 0.4151, 0.7199, 0.7146], ["O", 0.4558, 0.5304, 0.4961], ["O", 0.4932, 0.4445, 0.3196], ["O", 0.6835, 0.2065, 0.3983], ["O", 0.1626, 0.2927, 0.7971], ["O", 0.4022, 0.2107, 0.743], ["O", 0.9252, 0.9844, 0.5722], ["O", 0.8459, 0.8058, 0.3505], ["O", 0.6985, 0.9826, 0.4417], ["O", 0.0152, 0.0994, 0.2499], ["O", 0.2147, 0.1913, 0.6567], ["O", 0.5335, 0.3905, 0.6211], ["Y", 0.806, 0.2286, 0.8724], ["O", 0.9572, 0.5721, 0.8099], ["Y", 0.3659, 0.8929, 0.5676], ["O", 0.3242, 0.518, 0.6616], ["Y", 0.6183, 0.6415, 0.366], ["O", 0.4351, 0.9411, 0.4825], ["Y", 0.9717, 0.8284, 0.5361], ["Y", 0.5005, 0.2797, 0.3734], ["O", 0.3565, 0.6583, 0.211], ["O", 0.9279, 0.6439, 0.7082], ["O", 0.774, 0.795, 0.669], ["Y", 0.1334, 0.2696, 0.8896], ["Y", 0.8121, 0.4141, 0.7384], ["H", 0.2686, 0.6041, 0.23], ["H", 0.0341, 0.1144, 0.2124], ["H", 0.898, 0.4507, 0.3433], ["H", 0.3649, 0.0468, 0.2097], ["H", 0.558, 0.042, 0.9247], ["H", 0.6168, 0.3166, 0.8953], ["H", 0.0531, 0.9175, 0.8841], ["H", 0.2721, 0.1007, 0.8933]]}, "structure_after_r2scan": {"lattice_angstrom": [[11.0, 0.0, 0.0], [-5.5, 9.526, 0.0], [0.0, 0.0, 25.176]], "sites_fractional": [["Mo", 0.1975, 0.6693, 0.0608], ["S", 0.8629, 0.3353, 0.9993], ["S", 0.8653, 0.3377, 0.1235], ["Mo", 0.3647, 0.0043, 0.0617], ["S", 0.0299, 0.6703, 0.9988], ["S", 0.0315, 0.6701, 0.1231], ["Mo", 0.2004, 0.1714, 0.0627], ["S", 0.8636, 0.8388, 0.9999], ["S", 0.865, 0.8377, 0.1244], ["Mo", 0.3636, 0.5032, 0.0618], ["S", 0.0331, 0.1696, 0.0007], ["S", 0.0322, 0.1726, 0.1231], ["Mo", 0.5306, 0.836, 0.0618], ["S", 0.1994, 0.5036, 0.9982], ["S", 0.1952, 0.5025, 0.1227], ["Mo", 0.5312, 0.3383, 0.0628], ["S", 0.1985, 0.0043, 1.0], ["S", 0.1977, 0.0028, 0.1241], ["Mo", 0.6984, 0.6717, 0.0619], ["S", 0.3656, 0.3379, 0.0], ["S", 0.3654, 0.3392, 0.1255], ["Mo", 0.864, 0.0035, 0.0624], ["S", 0.53, 0.669, 0.9993], ["S", 0.532, 0.6694, 0.1235], ["Mo", 0.6973, 0.1702, 0.0622], ["S", 0.3653, 0.8377, 0.999], ["S", 0.3634, 0.8366, 0.1226], ["Mo", 0.8643, 0.5034, 0.0614], ["S", 0.5308, 0.1725, 0.0004], ["S", 0.531, 0.1708, 0.1243], ["Mo", 0.0308, 0.8374, 0.0616], ["S", 0.6974, 0.5056, 1.0], ["S", 0.6995, 0.5054, 0.1241], ["Mo", 0.0313, 0.3382, 0.0607], ["S", 0.6979, 0.0029, 0.0004], ["S", 0.6965, 0.0028, 0.1246], ["O", 0.8367, 0.2566, 0.7877], ["O", 0.7097, 0.3669, 0.8935], ["O", 0.0348, 0.4624, 0.7137], ["Y", 0.4848, 0.865, 0.2469], ["Y", 0.6614, 0.251, 0.6089], ["O", 0.7089, 0.0938, 0.5671], ["O", 0.8858, 0.0919, 0.894], ["Y", 0.9251, 0.6766, 0.4075], ["O", 0.5677, 0.8987, 0.6713], ["Y", 0.003, 0.9686, 0.6605], ["O", 0.182, 0.5084, 0.4912], ["Y", 0.2482, 0.9393, 0.3167], ["O", 0.8515, 0.4699, 0.6099], ["O", 0.016, 0.166, 0.4623], ["O", 0.192, 0.6782, 0.5765], ["O", 0.2927, 0.6552, 0.802], ["Y", 0.3388, 0.2033, 0.5811], ["Y", 0.6454, 0.1478, 0.4863], ["Y", 0.6892, 0.8878, 0.6049], ["Y", 0.2483, 0.3512, 0.4613], ["O", 0.6676, 0.2069, 0.6953], ["O", 0.5815, 0.2838, 0.528], ["Y", 0.9201, 0.271, 0.4095], ["O", 0.0011, 0.7837, 0.6163], ["Y", 0.436, 0.0418, 0.7085], ["O", 0.5444, 0.7888, 0.8754], ["O", 0.5201, 0.949, 0.7672], ["O", 0.357, 0.229, 0.4396], ["O", 0.0568, 0.3887, 0.5951], ["O", 0.6042, 0.7351, 0.2749], ["Y", 0.097, 0.3221, 0.6694], ["O", 0.2186, 0.2956, 0.5469], ["Y", 0.2312, 0.6095, 0.3606], ["Y", 0.1488, 0.253, 0.3182], ["O", 0.9298, 0.1067, 0.3535], ["Y", 0.8177, 0.9444, 0.292], ["O", 0.1438, 0.7723, 0.3779], ["O", 0.0309, 0.8898, 0.4491], ["O", 0.4034, 0.0433, 0.3755], ["O", 0.267, 0.9428, 0.8086], ["Y", 0.9687, 0.1917, 0.5447], ["O", 0.7298, 0.6855, 0.5596], ["O", 0.7145, 0.738, 0.4489], ["Y", 0.3017, 0.536, 0.5675], ["O", 0.8748, 0.3005, 0.4924], ["O", 0.3323, 0.4363, 0.9005], ["O", 0.4835, 0.7688, 0.5612], ["Y", 0.5539, 0.9722, 0.3745], ["O", 0.6903, 0.638, 0.8411], ["Y", 0.4439, 0.5313, 0.2522], ["O", 0.3676, 0.9852, 0.2371], ["O", 0.6591, 0.4885, 0.7167], ["Y", 0.8389, 0.591, 0.8746], ["Y", 0.0022, 0.5067, 0.5289], ["Y", 0.0841, 0.4524, 0.8], ["O", 0.7726, 0.9092, 0.7844], ["Y", 0.8842, 0.9583, 0.4234], ["O", 0.4318, 0.0755, 0.6212], ["O", 0.9014, 0.6163, 0.4915], ["O", 0.5036, 0.6011, 0.7524], ["Y", 0.7568, 0.5999, 0.6337], ["Y", 0.7417, 0.7074, 0.7502], ["O", 0.567, 0.0621, 0.8917], ["Y", 0.4168, 0.879, 0.8386], ["Y", 0.772, 0.8769, 0.8662], ["O", 0.2482, 0.478, 0.288], ["O", 0.4548, 0.7093, 0.3935], ["Y", 0.5355, 0.762, 0.4762], ["O", 0.3579, 0.8086, 0.3126], ["O", 0.9104, 0.1099, 0.6731], ["O", 0.2497, 0.7951, 0.6994], ["Y", 0.741, 0.0545, 0.732], ["Y", 0.6467, 0.5171, 0.4973], ["O", 0.0178, 0.3873, 0.8812], ["Y", 0.0657, 0.6302, 0.6491], ["O", 0.6577, 0.0019, 0.2973], ["O", 0.0483, 0.9305, 0.7432], ["Y", 0.4533, 0.5833, 0.8409], ["Y", 0.4376, 0.3969, 0.6982], ["O", 0.9512, 0.8205, 0.8818], ["O", 0.2599, 0.143, 0.3239], ["O", 0.1806, 0.0943, 0.8785], ["Y", 0.2061, 0.1077, 0.7872], ["O", 0.9584, 0.4856, 0.3743], ["O", 0.2271, 0.9864, 0.5372], ["Y", 0.265, 0.9963, 0.4503], ["Y", 0.1, 0.7683, 0.7645], ["O", 0.1539, 0.3835, 0.3866], ["O", 0.6727, 0.494, 0.4061], ["Y", 0.4064, 0.7157, 0.7151], ["O", 0.4516, 0.5306, 0.4957], ["O", 0.4899, 0.4438, 0.3198], ["O", 0.679, 0.2066, 0.3987], ["O", 0.1626, 0.2959, 0.7999], ["O", 0.3932, 0.2033, 0.7415], ["O", 0.9189, 0.9834, 0.5728], ["O", 0.8393, 0.8047, 0.3506], ["O", 0.6973, 0.9836, 0.4417], ["O", 0.0089, 0.0996, 0.2491], ["O", 0.2082, 0.192, 0.6561], ["O", 0.5279, 0.3883, 0.6211], ["Y", 0.8002, 0.2244, 0.871], ["O", 0.9462, 0.5669, 0.8098], ["Y", 0.3624, 0.8929, 0.5662], ["O", 0.319, 0.5174, 0.6614], ["Y", 0.6147, 0.6406, 0.3672], ["O", 0.4319, 0.9413, 0.4807], ["Y", 0.9652, 0.827, 0.5363], ["Y", 0.4984, 0.2792, 0.3734], ["O", 0.358, 0.6556, 0.2073], ["O", 0.9209, 0.6453, 0.7088], ["O", 0.7678, 0.7944, 0.6697], ["Y", 0.1261, 0.2647, 0.888], ["Y", 0.8076, 0.4135, 0.7357], ["H", 0.2686, 0.5999, 0.2253], ["H", 0.0375, 0.1142, 0.2125], ["H", 0.8685, 0.4375, 0.3563], ["H", 0.3813, 0.0619, 0.2149], ["H", 0.5733, 0.0061, 0.92], ["H", 0.6127, 0.3031, 0.9018], ["H", 0.0392, 0.9089, 0.886], ["H", 0.2521, 0.0742, 0.89]]}, "definitions": "The barrier for holes is the channel's valence edge less the insulator's, and that for electrons is the insulator's conduction edge less the channel's. By our own rule, the glass's valence edge passes over one filled level for every 20 anions, which in oxides usually puts it 0.2 to 0.7 eV under the highest, and with nitrogen can put it further. Its conduction edge passes over up to as many empty levels that are spread over fewer than ten atoms.", "notes_on_the_results": {"caveats": ["Half or more of this design's stacks partly crystallised, so its mean barriers aren't those of a wholly amorphous insulator."]}, "run_times": ["r²SCAN and HSE06 on the channel in our DFT code, 2 runs (3 to 12 atoms): 8 to 30 s each on 16 vCPUs (AMD EPYC, Intel Xeon).", "melt, quench and vibrations of the glass with PET-MAD, 6 runs (100 atoms): 794 to 1,457 s each on 4 vCPUs (AMD EPYC, Intel Xeon).", "r²SCAN relaxation of the glass in our DFT code, 6 runs (100 atoms): 71 to 793 s each on 16 vCPUs (AMD EPYC, Intel Xeon).", "levels of the glass in our DFT code, once with HSE06 and twice with dielectric-dependent PBE0, 6 runs (100 atoms): 268 to 374 s each on 16 vCPUs (AMD EPYC, Intel Xeon).", "melt and quench of the film with PET-MAD, 16 runs (122 atoms): 1,244 to 1,571 s each on 4 vCPUs (AMD EPYC).", "relaxation of the sheet on the film with PET-MAD and D3, 16 runs (158 atoms): 456 to 550 s each on 4 vCPUs (AMD EPYC).", "r²SCAN+rVV10 relaxation of the stack in our DFT code, 16 runs (158 atoms): 63 to 151 s each on 16 vCPUs (AMD EPYC)."]}